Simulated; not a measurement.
{"series": "On surfaces of AlF₃, a metal atom takes 1 NMe₂ in exchange for the surface's halide", "what_changes": "the face or the site", "about": "These values are gathered from the members' own records, and the series may have further members that aren't given here. A pair of members is compared in the methods that have both. The methods disagree on it if two put it in opposite orders, each by more than any stated margin, and it's otherwise too close to tell if one is within that margin. Signs are counted likewise. A percentage is null where the mean size is within the margin. Agreement between methods doesn't show that they're right.", "quantities": [{"quantity": "the energy to take up the last ligand from its acid, in eV", "methods_and_checks": ["A model of a step in thermal atomic layer etching. Materials and reagents are varied systematically, so this pair needn't be a known or workable etch. Each value is the energy of its equation's right side less the left, so a large positive one is a very unfavourable step. What isn't in square brackets is a gas. Each gas is the one written molecule, though some would condense or form dimers, as those of Al and Ga do strongly. Plane-wave PAW DFT, with no zero-point terms. Learned potentials proposed the structures, r²SCAN+rVV10 converged them, and any other method is a single point on those. RPBE has no dispersion term, so can put a state that dispersion binds, as it does a large adsorbed molecule, far too high. This sort missed our check against the temperatures at which chlorosilanes and TiCl₄ begin to etch fluoride powders, which tests only an order. Over 17 cases, the energy of an atom's whole removal from one flat face in r²SCAN+rVV10 put 28 of 38 like pairs (74%) in the measured order, where the mark was 75% and chance gives 50%. Those cases rest on seven slabs, and no other ligand or sort of surface was tested. With two or more ligands on the atom, one search alone can miss a far lower form. "], "members": [{"member": "amorphous AlF₃", "note": "[surface] + HNMe₂ → [Al with 1 NMe₂] + HF. NMe₂ is dimethylamide. Its own record lists a doubt.", "r²SCAN+rVV10": 0.96, "HSE06-D3(BJ)": 0.88, "rev-vdW-DF2": 0.92, "RPBE": 1.56, "ωB97M-V": 0.87}, {"member": "α-AlF₃(01-12) at its fivefold site", "note": "[surface] + HNMe₂ → [Al with 1 NMe₂] + HF. NMe₂ is dimethylamide. By a learned potential, the surface with 1 NMe₂ on its Al atom and 1 F fewer is metastable by about 0.6 eV.", "r²SCAN+rVV10": 1.22, "HSE06-D3(BJ)": 1.22, "rev-vdW-DF2": 1.16, "RPBE": 1.85, "ωB97M-V": 1.13}, {"member": "α-AlF₃(01-12) at its sixfold site", "note": "[surface] + HNMe₂ → [Al with 1 NMe₂] + HF. NMe₂ is dimethylamide.", "r²SCAN+rVV10": 1.11, "HSE06-D3(BJ)": 1.13, "rev-vdW-DF2": 1.1, "RPBE": 1.73, "ωB97M-V": 1.13}, {"member": "α-AlF₃(01-12) with one added AlF₃ unit", "note": "[surface] + HNMe₂ → [Al with 1 NMe₂] + HF. NMe₂ is dimethylamide.", "r²SCAN+rVV10": 0.37, "HSE06-D3(BJ)": 0.32, "rev-vdW-DF2": 0.32, "RPBE": 0.93, "ωB97M-V": 0.28}, {"member": "α-AlF₃(11-20)", "note": "[surface] + HNMe₂ → [Al with 1 NMe₂] + HF. NMe₂ is dimethylamide.", "r²SCAN+rVV10": 0.68, "HSE06-D3(BJ)": 0.63, "rev-vdW-DF2": 0.62, "RPBE": 1.17, "ωB97M-V": 0.6}], "agreement": {"margin": 0.03, "all methods but RPBE": {"on_each_member's_sign": {"agree": 5, "disagree": 0}, "on_each_pair's_order": {"agree": 9, "disagree": 0, "too_close_to_tell": 1}}, "all methods": {"on_each_member's_sign": {"agree": 5, "disagree": 0}, "on_each_pair's_order": {"agree": 9, "disagree": 0, "too_close_to_tell": 1}}, "HSE06-D3(BJ) against r²SCAN+rVV10": {"on_each_member's_sign": {"agree": 5, "disagree": 0}, "on_each_pair's_order": {"agree": 10, "disagree": 0}, "mean_difference": -0.032, "mean_absolute_difference_as_percent_of_the_mean_size": 4.6, "mean_absolute_difference_in_changes_between_members_as_percent_of_their_mean_size": 11.7}, "rev-vdW-DF2 against r²SCAN+rVV10": {"on_each_member's_sign": {"agree": 5, "disagree": 0}, "on_each_pair's_order": {"agree": 10, "disagree": 0}, "mean_difference": -0.044, "mean_absolute_difference_as_percent_of_the_mean_size": 5.1, "mean_absolute_difference_in_changes_between_members_as_percent_of_their_mean_size": 5.6}, "ωB97M-V against r²SCAN+rVV10": {"on_each_member's_sign": {"agree": 5, "disagree": 0}, "on_each_pair's_order": {"agree": 9, "disagree": 0, "too_close_to_tell": 1}, "mean_difference": -0.066, "mean_absolute_difference_as_percent_of_the_mean_size": 8.5, "mean_absolute_difference_in_changes_between_members_as_percent_of_their_mean_size": 10.8}, "RPBE against r²SCAN+rVV10": {"on_each_member's_sign": {"agree": 5, "disagree": 0}, "on_each_pair's_order": {"agree": 10, "disagree": 0}, "mean_difference": 0.58, "mean_absolute_difference_as_percent_of_the_mean_size": 66.8, "mean_absolute_difference_in_changes_between_members_as_percent_of_their_mean_size": 16.0}}}, {"quantity": "the energy for the atom to leave with its ligands, in eV", "methods_and_checks": ["A model of a step in thermal atomic layer etching. Materials and reagents are varied systematically, so this pair needn't be a known or workable etch. Each value is the energy of its equation's right side less the left, so a large positive one is a very unfavourable step. What isn't in square brackets is a gas. Each gas is the one written molecule, though some would condense or form dimers, as those of Al and Ga do strongly. Plane-wave PAW DFT, with no zero-point terms. Learned potentials proposed the structures, r²SCAN+rVV10 converged them, and any other method is a single point on those. RPBE has no dispersion term, so can put a state that dispersion binds, as it does a large adsorbed molecule, far too high. This sort missed our check against the temperatures at which chlorosilanes and TiCl₄ begin to etch fluoride powders, which tests only an order. Over 17 cases, the energy of an atom's whole removal from one flat face in r²SCAN+rVV10 put 28 of 38 like pairs (74%) in the measured order, where the mark was 75% and chance gives 50%. Those cases rest on seven slabs, and no other ligand or sort of surface was tested. With two or more ligands on the atom, one search alone can miss a far lower form. "], "members": [{"member": "amorphous AlF₃", "note": "[Al with 1 NMe₂] → [vacancy] + AlF₂(NMe₂). Its own record lists a doubt.", "r²SCAN+rVV10": 4.32, "HSE06-D3(BJ)": 3.88, "rev-vdW-DF2": 3.61, "RPBE": 1.79, "ωB97M-V": 4.2}, {"member": "α-AlF₃(01-12) at its fivefold site", "note": "[Al with 1 NMe₂] → [vacancy] + AlF₂(NMe₂). By a learned potential, the surface with 1 NMe₂ on its Al atom and 1 F fewer is metastable by about 0.6 eV. In r²SCAN+rVV10 the vacancy can heal by 0.7 eV.", "r²SCAN+rVV10": 5.37, "HSE06-D3(BJ)": 4.84, "rev-vdW-DF2": 4.44, "RPBE": 2.31, "ωB97M-V": 5.2}, {"member": "α-AlF₃(01-12) at its sixfold site", "note": "[Al with 1 NMe₂] → [vacancy] + AlF₂(NMe₂). In r²SCAN+rVV10 the vacancy can heal by 0.8 eV.", "r²SCAN+rVV10": 5.54, "HSE06-D3(BJ)": 5.0, "rev-vdW-DF2": 4.56, "RPBE": 2.52, "ωB97M-V": 5.26}, {"member": "α-AlF₃(01-12) with one added AlF₃ unit", "note": "[Al with 1 NMe₂] → [vacancy] + AlF₂(NMe₂).", "r²SCAN+rVV10": 4.04, "HSE06-D3(BJ)": 3.71, "rev-vdW-DF2": 3.37, "RPBE": 1.8, "ωB97M-V": 3.91}, {"member": "α-AlF₃(11-20)", "note": "[Al with 1 NMe₂] → [vacancy] + AlF₂(NMe₂). In r²SCAN+rVV10 the vacancy can heal by 0.9 eV.", "r²SCAN+rVV10": 4.5, "HSE06-D3(BJ)": 4.1, "rev-vdW-DF2": 3.75, "RPBE": 1.98, "ωB97M-V": 4.32}], "agreement": {"margin": 0.03, "all methods but RPBE": {"on_each_member's_sign": {"agree": 5, "disagree": 0}, "on_each_pair's_order": {"agree": 10, "disagree": 0}}, "all methods": {"on_each_member's_sign": {"agree": 5, "disagree": 0}, "on_each_pair's_order": {"agree": 9, "disagree": 0, "too_close_to_tell": 1}}, "HSE06-D3(BJ) against r²SCAN+rVV10": {"on_each_member's_sign": {"agree": 5, "disagree": 0}, "on_each_pair's_order": {"agree": 10, "disagree": 0}, "mean_difference": -0.448, "mean_absolute_difference_as_percent_of_the_mean_size": 9.4, "mean_absolute_difference_in_changes_between_members_as_percent_of_their_mean_size": 13.6}, "rev-vdW-DF2 against r²SCAN+rVV10": {"on_each_member's_sign": {"agree": 5, "disagree": 0}, "on_each_pair's_order": {"agree": 10, "disagree": 0}, "mean_difference": -0.808, "mean_absolute_difference_as_percent_of_the_mean_size": 17.0, "mean_absolute_difference_in_changes_between_members_as_percent_of_their_mean_size": 20.7}, "ωB97M-V against r²SCAN+rVV10": {"on_each_member's_sign": {"agree": 5, "disagree": 0}, "on_each_pair's_order": {"agree": 10, "disagree": 0}, "mean_difference": -0.176, "mean_absolute_difference_as_percent_of_the_mean_size": 3.7, "mean_absolute_difference_in_changes_between_members_as_percent_of_their_mean_size": 9.1}, "RPBE against r²SCAN+rVV10": {"on_each_member's_sign": {"agree": 5, "disagree": 0}, "on_each_pair's_order": {"agree": 9, "disagree": 0, "too_close_to_tell": 1}, "mean_difference": -2.67, "mean_absolute_difference_as_percent_of_the_mean_size": 56.2, "mean_absolute_difference_in_changes_between_members_as_percent_of_their_mean_size": 52.8}}}, {"quantity": "the energy of the whole removal from this site, in eV", "methods_and_checks": ["A model of a step in thermal atomic layer etching. Materials and reagents are varied systematically, so this pair needn't be a known or workable etch. Each value is the energy of its equation's right side less the left, so a large positive one is a very unfavourable step. What isn't in square brackets is a gas. Each gas is the one written molecule, though some would condense or form dimers, as those of Al and Ga do strongly. Plane-wave PAW DFT, with no zero-point terms. Learned potentials proposed the structures, r²SCAN+rVV10 converged them, and any other method is a single point on those. RPBE has no dispersion term, so can put a state that dispersion binds, as it does a large adsorbed molecule, far too high. This sort missed our check against the temperatures at which chlorosilanes and TiCl₄ begin to etch fluoride powders, which tests only an order. Over 17 cases, the energy of an atom's whole removal from one flat face in r²SCAN+rVV10 put 28 of 38 like pairs (74%) in the measured order, where the mark was 75% and chance gives 50%. Those cases rest on seven slabs, and no other ligand or sort of surface was tested. With two or more ligands on the atom, one search alone can miss a far lower form. "], "members": [{"member": "amorphous AlF₃", "note": "[surface] + HNMe₂ → [vacancy] + AlF₂(NMe₂) + HF. Its own record lists a doubt.", "r²SCAN+rVV10": 5.28, "HSE06-D3(BJ)": 4.76, "rev-vdW-DF2": 4.53, "RPBE": 3.35, "ωB97M-V": 5.06}, {"member": "α-AlF₃(01-12) at its fivefold site", "note": "[surface] + HNMe₂ → [vacancy] + AlF₂(NMe₂) + HF. In r²SCAN+rVV10 the vacancy can heal by 0.7 eV.", "r²SCAN+rVV10": 6.59, "HSE06-D3(BJ)": 6.06, "rev-vdW-DF2": 5.6, "RPBE": 4.16, "ωB97M-V": 6.33}, {"member": "α-AlF₃(01-12) at its sixfold site", "note": "[surface] + HNMe₂ → [vacancy] + AlF₂(NMe₂) + HF. In r²SCAN+rVV10 the vacancy can heal by 0.8 eV.", "r²SCAN+rVV10": 6.65, "HSE06-D3(BJ)": 6.13, "rev-vdW-DF2": 5.66, "RPBE": 4.24, "ωB97M-V": 6.39}, {"member": "α-AlF₃(01-12) with one added AlF₃ unit", "note": "[surface] + HNMe₂ → [vacancy] + AlF₂(NMe₂) + HF.", "r²SCAN+rVV10": 4.4, "HSE06-D3(BJ)": 4.02, "rev-vdW-DF2": 3.7, "RPBE": 2.74, "ωB97M-V": 4.18}, {"member": "α-AlF₃(11-20)", "note": "[surface] + HNMe₂ → [vacancy] + AlF₂(NMe₂) + HF. In r²SCAN+rVV10 the vacancy can heal by 0.9 eV.", "r²SCAN+rVV10": 5.17, "HSE06-D3(BJ)": 4.74, "rev-vdW-DF2": 4.37, "RPBE": 3.16, "ωB97M-V": 4.92}], "agreement": {"margin": 0.03, "all methods but RPBE": {"on_each_member's_sign": {"agree": 5, "disagree": 0}, "on_each_pair's_order": {"agree": 9, "disagree": 0, "too_close_to_tell": 1}}, "all methods": {"on_each_member's_sign": {"agree": 5, "disagree": 0}, "on_each_pair's_order": {"agree": 9, "disagree": 0, "too_close_to_tell": 1}}, "HSE06-D3(BJ) against r²SCAN+rVV10": {"on_each_member's_sign": {"agree": 5, "disagree": 0}, "on_each_pair's_order": {"agree": 9, "disagree": 0, "too_close_to_tell": 1}, "mean_difference": -0.476, "mean_absolute_difference_as_percent_of_the_mean_size": 8.5, "mean_absolute_difference_in_changes_between_members_as_percent_of_their_mean_size": 6.6}, "rev-vdW-DF2 against r²SCAN+rVV10": {"on_each_member's_sign": {"agree": 5, "disagree": 0}, "on_each_pair's_order": {"agree": 10, "disagree": 0}, "mean_difference": -0.846, "mean_absolute_difference_as_percent_of_the_mean_size": 15.1, "mean_absolute_difference_in_changes_between_members_as_percent_of_their_mean_size": 13.9}, "ωB97M-V against r²SCAN+rVV10": {"on_each_member's_sign": {"agree": 5, "disagree": 0}, "on_each_pair's_order": {"agree": 10, "disagree": 0}, "mean_difference": -0.242, "mean_absolute_difference_as_percent_of_the_mean_size": 4.3, "mean_absolute_difference_in_changes_between_members_as_percent_of_their_mean_size": 2.0}, "RPBE against r²SCAN+rVV10": {"on_each_member's_sign": {"agree": 5, "disagree": 0}, "on_each_pair's_order": {"agree": 10, "disagree": 0}, "mean_difference": -2.09, "mean_absolute_difference_as_percent_of_the_mean_size": 37.2, "mean_absolute_difference_in_changes_between_members_as_percent_of_their_mean_size": 34.1}}}, {"quantity": "the energy to take up the last ligand from another reagent, in eV", "methods_and_checks": ["A model of a step in thermal atomic layer etching. Materials and reagents are varied systematically, so this pair needn't be a known or workable etch. Each value is the energy of its equation's right side less the left, so a large positive one is a very unfavourable step. What isn't in square brackets is a gas. Each gas is the one written molecule, though some would condense or form dimers, as those of Al and Ga do strongly. Plane-wave PAW DFT, with no zero-point terms. Learned potentials proposed the structures, r²SCAN+rVV10 converged them, and any other method is a single point on those. RPBE has no dispersion term, so can put a state that dispersion binds, as it does a large adsorbed molecule, far too high. This sort missed our check against the temperatures at which chlorosilanes and TiCl₄ begin to etch fluoride powders, which tests only an order. Over 17 cases, the energy of an atom's whole removal from one flat face in r²SCAN+rVV10 put 28 of 38 like pairs (74%) in the measured order, where the mark was 75% and chance gives 50%. Those cases rest on seven slabs, and no other ligand or sort of surface was tested. With two or more ligands on the atom, one search alone can miss a far lower form. "], "members": [{"member": "amorphous AlF₃", "note": "[surface] + Ga(NMe₂)₃ → [Al with 1 NMe₂] + GaF(NMe₂)₂. Its own record lists a doubt.", "r²SCAN+rVV10": 0.23, "HSE06-D3(BJ)": 0.2, "rev-vdW-DF2": 0.22, "RPBE": 0.65, "ωB97M-V": 0.17}, {"member": "α-AlF₃(01-12) at its fivefold site", "note": "[surface] + Ga(NMe₂)₃ → [Al with 1 NMe₂] + GaF(NMe₂)₂. By a learned potential, the surface with 1 NMe₂ on its Al atom and 1 F fewer is metastable by about 0.6 eV.", "r²SCAN+rVV10": 0.49, "HSE06-D3(BJ)": 0.54, "rev-vdW-DF2": 0.47, "RPBE": 0.94, "ωB97M-V": 0.43}, {"member": "α-AlF₃(01-12) at its sixfold site", "note": "[surface] + Ga(NMe₂)₃ → [Al with 1 NMe₂] + GaF(NMe₂)₂.", "r²SCAN+rVV10": 0.37, "HSE06-D3(BJ)": 0.45, "rev-vdW-DF2": 0.41, "RPBE": 0.81, "ωB97M-V": 0.43}, {"member": "α-AlF₃(01-12) with one added AlF₃ unit", "note": "[surface] + Ga(NMe₂)₃ → [Al with 1 NMe₂] + GaF(NMe₂)₂.", "r²SCAN+rVV10": -0.37, "HSE06-D3(BJ)": -0.37, "rev-vdW-DF2": -0.37, "RPBE": 0.02, "ωB97M-V": -0.42}, {"member": "α-AlF₃(11-20)", "note": "[surface] + Ga(NMe₂)₃ → [Al with 1 NMe₂] + GaF(NMe₂)₂.", "r²SCAN+rVV10": -0.06, "HSE06-D3(BJ)": -0.05, "rev-vdW-DF2": -0.08, "RPBE": 0.26, "ωB97M-V": -0.1}], "agreement": {"margin": 0.03, "all methods but RPBE": {"on_each_member's_sign": {"agree": 5, "disagree": 0}, "on_each_pair's_order": {"agree": 9, "disagree": 0, "too_close_to_tell": 1}}, "all methods": {"on_each_member's_sign": {"agree": 3, "disagree": 1, "too_close_to_tell": 1}, "on_each_pair's_order": {"agree": 9, "disagree": 0, "too_close_to_tell": 1}}, "HSE06-D3(BJ) against r²SCAN+rVV10": {"on_each_member's_sign": {"agree": 5, "disagree": 0}, "on_each_pair's_order": {"agree": 10, "disagree": 0}, "mean_difference": 0.022, "mean_absolute_difference_as_percent_of_the_mean_size": 11.2, "mean_absolute_difference_in_changes_between_members_as_percent_of_their_mean_size": 12.6}, "rev-vdW-DF2 against r²SCAN+rVV10": {"on_each_member's_sign": {"agree": 5, "disagree": 0}, "on_each_pair's_order": {"agree": 10, "disagree": 0}, "mean_difference": -0.002, "mean_absolute_difference_as_percent_of_the_mean_size": 5.9, "mean_absolute_difference_in_changes_between_members_as_percent_of_their_mean_size": 6.5}, "ωB97M-V against r²SCAN+rVV10": {"on_each_member's_sign": {"agree": 5, "disagree": 0}, "on_each_pair's_order": {"agree": 9, "disagree": 0, "too_close_to_tell": 1}, "mean_difference": -0.03, "mean_absolute_difference_as_percent_of_the_mean_size": 17.8, "mean_absolute_difference_in_changes_between_members_as_percent_of_their_mean_size": 12.1}, "RPBE against r²SCAN+rVV10": {"on_each_member's_sign": {"agree": 3, "disagree": 1, "too_close_to_tell": 1}, "on_each_pair's_order": {"agree": 10, "disagree": 0}, "mean_difference": 0.404, "mean_absolute_difference_as_percent_of_the_mean_size": 132.9, "mean_absolute_difference_in_changes_between_members_as_percent_of_their_mean_size": 14.4}}}, {"quantity": "the energy of the whole removal from this site by that reagent, in eV", "methods_and_checks": ["A model of a step in thermal atomic layer etching. Materials and reagents are varied systematically, so this pair needn't be a known or workable etch. Each value is the energy of its equation's right side less the left, so a large positive one is a very unfavourable step. What isn't in square brackets is a gas. Each gas is the one written molecule, though some would condense or form dimers, as those of Al and Ga do strongly. Plane-wave PAW DFT, with no zero-point terms. Learned potentials proposed the structures, r²SCAN+rVV10 converged them, and any other method is a single point on those. RPBE has no dispersion term, so can put a state that dispersion binds, as it does a large adsorbed molecule, far too high. This sort missed our check against the temperatures at which chlorosilanes and TiCl₄ begin to etch fluoride powders, which tests only an order. Over 17 cases, the energy of an atom's whole removal from one flat face in r²SCAN+rVV10 put 28 of 38 like pairs (74%) in the measured order, where the mark was 75% and chance gives 50%. Those cases rest on seven slabs, and no other ligand or sort of surface was tested. With two or more ligands on the atom, one search alone can miss a far lower form. "], "members": [{"member": "amorphous AlF₃", "note": "[surface] + Ga(NMe₂)₃ → [vacancy] + AlF₂(NMe₂) + GaF(NMe₂)₂. Its own record lists a doubt.", "r²SCAN+rVV10": 4.55, "HSE06-D3(BJ)": 4.08, "rev-vdW-DF2": 3.84, "RPBE": 2.44, "ωB97M-V": 4.37}, {"member": "α-AlF₃(01-12) at its fivefold site", "note": "[surface] + Ga(NMe₂)₃ → [vacancy] + AlF₂(NMe₂) + GaF(NMe₂)₂. In r²SCAN+rVV10 the vacancy can heal by 0.7 eV.", "r²SCAN+rVV10": 5.85, "HSE06-D3(BJ)": 5.38, "rev-vdW-DF2": 4.91, "RPBE": 3.25, "ωB97M-V": 5.63}, {"member": "α-AlF₃(01-12) at its sixfold site", "note": "[surface] + Ga(NMe₂)₃ → [vacancy] + AlF₂(NMe₂) + GaF(NMe₂)₂. In r²SCAN+rVV10 the vacancy can heal by 0.8 eV.", "r²SCAN+rVV10": 5.92, "HSE06-D3(BJ)": 5.45, "rev-vdW-DF2": 4.96, "RPBE": 3.33, "ωB97M-V": 5.69}, {"member": "α-AlF₃(01-12) with one added AlF₃ unit", "note": "[surface] + Ga(NMe₂)₃ → [vacancy] + AlF₂(NMe₂) + GaF(NMe₂)₂.", "r²SCAN+rVV10": 3.67, "HSE06-D3(BJ)": 3.34, "rev-vdW-DF2": 3.0, "RPBE": 1.83, "ωB97M-V": 3.48}, {"member": "α-AlF₃(11-20)", "note": "[surface] + Ga(NMe₂)₃ → [vacancy] + AlF₂(NMe₂) + GaF(NMe₂)₂. In r²SCAN+rVV10 the vacancy can heal by 0.9 eV.", "r²SCAN+rVV10": 4.44, "HSE06-D3(BJ)": 4.06, "rev-vdW-DF2": 3.67, "RPBE": 2.24, "ωB97M-V": 4.22}], "agreement": {"margin": 0.03, "all methods but RPBE": {"on_each_member's_sign": {"agree": 5, "disagree": 0}, "on_each_pair's_order": {"agree": 9, "disagree": 0, "too_close_to_tell": 1}}, "all methods": {"on_each_member's_sign": {"agree": 5, "disagree": 0}, "on_each_pair's_order": {"agree": 9, "disagree": 0, "too_close_to_tell": 1}}, "HSE06-D3(BJ) against r²SCAN+rVV10": {"on_each_member's_sign": {"agree": 5, "disagree": 0}, "on_each_pair's_order": {"agree": 9, "disagree": 0, "too_close_to_tell": 1}, "mean_difference": -0.424, "mean_absolute_difference_as_percent_of_the_mean_size": 8.7, "mean_absolute_difference_in_changes_between_members_as_percent_of_their_mean_size": 6.3}, "rev-vdW-DF2 against r²SCAN+rVV10": {"on_each_member's_sign": {"agree": 5, "disagree": 0}, "on_each_pair's_order": {"agree": 10, "disagree": 0}, "mean_difference": -0.81, "mean_absolute_difference_as_percent_of_the_mean_size": 16.6, "mean_absolute_difference_in_changes_between_members_as_percent_of_their_mean_size": 13.7}, "ωB97M-V against r²SCAN+rVV10": {"on_each_member's_sign": {"agree": 5, "disagree": 0}, "on_each_pair's_order": {"agree": 10, "disagree": 0}, "mean_difference": -0.208, "mean_absolute_difference_as_percent_of_the_mean_size": 4.3, "mean_absolute_difference_in_changes_between_members_as_percent_of_their_mean_size": 2.2}, "RPBE against r²SCAN+rVV10": {"on_each_member's_sign": {"agree": 5, "disagree": 0}, "on_each_pair's_order": {"agree": 10, "disagree": 0}, "mean_difference": -2.27, "mean_absolute_difference_as_percent_of_the_mean_size": 46.4, "mean_absolute_difference_in_changes_between_members_as_percent_of_their_mean_size": 33.8}}}]}